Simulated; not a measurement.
{"formula": "La2Pt4GaSb3", "space_group": "P-4m2", "property": "orbital make-up of the electronic states", "method": {"name": "r²SCAN, with Löwdin's projections of the states", "program": "our DFT code", "known_error": "In our tests on 61 crystals, our DFT code and VASP agreed within 0.05 eV on a centre and 1 point on a share nine times in ten, but another choice of orbitals often changes a share by 10 to 60% of itself, and typically moves a centre by 0.1 eV, or by 0.3 for an early metal's d and 0.7 for a metal's p."}, "notes": ["Our DFT code projects the states on free atoms' orbitals, made orthogonal by Löwdin's method, and our own script averages over energy, so counts and shares are approximate.", "A shell's centre is the mean energy of the middle 80% of its filled states, over all its element's atoms, and its marks are the means around their 10% and 90% points. Its count includes its share of the bonds, so a formally empty shell has one too.", "Energies are from the Fermi level, and states are counted down to −12 eV, or −17 for La 5d, Ga 4s, Ga 4p, Sb 5s and Sb 5p. A shell may have gaps between its marks, so its centre is a mean and needn't be a level. Weight in a distant band can pull a mark far out, and the centre too.", "Densities of states are of both spins, and are converged to about 5%, except beside narrow peaks and in dips. Those at the Fermi level are averaged over about 0.1 eV, so beside a steep edge they take in its tail.", "The rest of the states lies in shells that aren't named, such as most elements' outer s, or in no orbital, as between the atoms. Most metals' empty p shells aren't projected on, so their neighbours' counts and shares take in part of that weight.", "The d shell of La is wide enough to take in part of the neighbours' states, so its weight in the filled states and at the Fermi level can be too high.", "The f shell of La is empty in the free atom, so its count is mixed in from other states, and its weight in the filled states and at the Fermi level depends much on the projection.", "These states are calculated without spin–orbit coupling, which would split Pt 5d and Sb 5p."], "values": {"filled_shells": {"La 5d": {"electrons_per_atom": 2.2, "centre_eV": -2.63, "lower_mark_eV": -7.8, "upper_mark_eV": -0.4}, "La 4f": {"electrons_per_atom": 0.2, "centre_eV": -1.89, "lower_mark_eV": -5.2, "upper_mark_eV": -0.2}, "Pt 5d": {"electrons_per_atom": 9.1, "centre_eV": -3.75, "lower_mark_eV": -5.6, "upper_mark_eV": -1.8}, "Ga 4s": {"electrons_per_atom": 1.3, "centre_eV": -6.64, "lower_mark_eV": -8.7, "upper_mark_eV": -1.7}, "Ga 4p": {"electrons_per_atom": 2.2, "centre_eV": -3.32, "lower_mark_eV": null, "upper_mark_eV": -0.5}, "Sb 5s": {"electrons_per_atom": 1.5, "centre_eV": -10.45, "lower_mark_eV": -11.5, "upper_mark_eV": -4.2}, "Sb 5p": {"electrons_per_atom": 3.3, "centre_eV": -4.21, "lower_mark_eV": -6.5, "upper_mark_eV": -0.9}}, "states_at_the_fermi_level_per_eV_per_atom": 0.37, "mean_states_per_eV_per_atom_in_ranges_from_the_fermi_level": {"−1.5 to 0 eV": 0.55, "−0.3 to 0 eV": 0.41, "0 to 0.3 eV": 0.35, "0 to 1.5 eV": 0.35}, "shares_at_the_fermi_level_percent": {"La 5d": 27, "Pt 5d": 23, "Sb 5p": 21, "Ga 4p": 8, "La 4f": 6, "Sb 5s": 3, "Ga 4s": 3, "the rest": 9}, "states_at_the_fermi_level_per_eV_per_atom_of_its_element": {"La 5d": 0.49, "La 4f": 0.11, "Pt 5d": 0.22, "Ga 4s": 0.11, "Ga 4p": 0.29, "Sb 5s": 0.042, "Sb 5p": 0.26}}, "structure": {"cell": {"a": 4.568, "c": 10.523}, "sites": [["La", "2g", 0, 0.5, 0.2472], ["Pt", "1a", 0, 0, 0], ["Pt", "1b", 0.5, 0.5, 0], ["Pt", "2g", 0, 0.5, 0.619], ["Ga", "1c", 0.5, 0.5, 0.5], ["Sb", "1d", 0, 0, 0.5], ["Sb", "2g", 0, 0.5, 0.8671]], "relaxed_in": "r²SCAN", "starting_structure": "a calculated one from the Alexandria database"}, "ground_state": {"method": "r²SCAN", "program": "our DFT code", "energy_above_hull_meV_per_atom": 21, "magnetic_order": "none"}, "notes_on_the_results": {"notes": ["Part of Ga 4p lies far down, among the s bands, which pull its lower mark down to −8.2 eV, so that isn't given as a value.", "Within 1.5 eV of the Fermi level the density of states, per eV and atom and averaged over about 0.1 eV, is highest (0.70) at −1.00 eV. Within 1.5 eV of the Fermi level it is lowest (0.23) at +0.85 eV."]}, "run_times": {"this_property": ["Our DFT code, r²SCAN single point with density of states (10 atoms, 256 k-points, 1,575-point k-mesh for the density of states): 41 s on 16 vCPUs (AMD EPYC)."]}}